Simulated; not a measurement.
{"material": "Rh(111) on AlN(10−10) (wurtzite structure)", "family": "metal films on covalent crystals", "design": {"metal": "Rh(111)", "substrate": "AlN(10-10)"}, "interface": "Rh(111) on AlN(10−10) (wurtzite structure)", "metal_structure": "fcc", "model": "A clean film on a clean face, at 0 K. It is strained to a common cell with at least six of its atoms to a layer, and never to a smaller one or a multiple of that, even where the two lattices match, so it usually meets the face at many different sites. The work of adhesion is the work to part them, or twice the metal's surface energy if that is less. The contact angle follows from it by the Young–Dupré equation.", "method": "r²SCAN+rVV10 with PAW at 450 eV, in the DFT code. The learned potential PET-MAD searched for the face's reconstruction and the film's placing, and DFT relaxed the lowest that it found, with the ceramic's lower half held and the film's outer layers rigid. There is no dipole correction. Each material's crystal and surface energy, and an insulator's band edges, were calculated once beforehand, and aren't among this design's timed runs.", "check_against_measurements": {"summary": "This method failed its check. The work of adhesion was compared with published wetting, mostly read at second hand. Nearly all is of liquid drops, whose works were divided by 0.78, the median ratio of the liquids' measured tensions to the calculated surface energies. On 27 pairs, changes were 0.65 J/m² off, where 0.45 was allowed and predicting none gives 0.61, and the values were 0.7 J/m² too high on average, perhaps because the measured faces were oxidised. Changes of metal on one crystal were 0.44 off, against 0.70, and changes of crystal 0.92, against 0.36. The angle was not scored, and the height and the barrier are unchecked. Only six of the listed crystals were compared, and no film of Sb, Bi or a compound.", "properties": {}}, "work_of_adhesion_J_per_m2": 2.64, "work_to_part_J_per_m2": 2.64, "work_to_part_before_sides_relax_J_per_m2": 3.3, "work_to_part_by_PET_MAD_J_per_m2": 2.22, "given_back_as_sides_relax_J_per_m2": {"film": 0.19, "ceramic": 0.47}, "contact_angle_degrees": 91, "metal_surface_energy_J_per_m2": 2.67, "ceramic_surface_energy_mean_of_both_faces_J_per_m2": 2.61, "first_layer_above_highest_ceramic_atom_angstrom": 2.1, "first_layer_to_nearest_ceramic_atom": {"Rh–Al": {"least_angstrom": 2.39, "mean_angstrom": 2.73, "film_atoms": 15, "film_atoms_near_the_least": 7, "near_means_within_angstrom": 0.35}, "Rh–N": {"least_angstrom": 2.11, "mean_angstrom": 2.68, "film_atoms": 15, "film_atoms_near_the_least": 6, "near_means_within_angstrom": 0.35}}, "in_the_top_angstrom_of_a_cell_of_the_bare_face": "2 N and 2 Al", "area_angstrom2": 92.6, "film_principal_strains": [0.004, -0.0107], "angle_as_laid_between_film_shortest_in_plane_bond_and_face_shortest_repeat_degrees": 21.8, "k_mesh": [3, 2, 1], "electron_barrier_with_HSE06_edges_eV": 3.45, "ceramic_HSE06_gap_on_its_mesh_eV": 5.63, "barrier_range_over_the_middle_atoms_eV": 0.47, "barrier_definition": "The bulk's HSE06 conduction edge, lined up on the electrostatic potential at the slab's middle atoms, less the slab's r²SCAN+rVV10 Fermi level. The range is the span of those atoms' line-ups. That span is between single sites of a thin, relaxed slab, and isn't the mean's error. In 173 test designs the innermost atoms alone moved the mean by at most about 0.25 eV.", "bulk_HSE06_and_r2SCAN_edges_seconds_on_16_CPUs": 20, "structure_relaxed_by_PET_MAD": {"cell_angstrom": [[6.206, 4.973, 0.0], [-6.206, 9.945, 0.0], [0.0, 0.0, 28.629]], "elements": ["Al", "Al", "Al", "Al", "Al", "Al", "N", "N", "N", "N", "N", "N", "Al", "Al", "Al", "Al", "Al", "Al", "N", "N", "N", "N", "N", "N", "Al", "Al", "Al", "Al", "Al", "Al", "N", "N", "N", "N", "N", "N", "Al", "Al", "Al", "Al", "Al", "Al", "N", "N", "N", "N", "N", "N", "Al", "Al", "Al", "Al", "Al", "Al", "N", "N", "N", "N", "N", "N", "Al", "Al", "Al", "Al", "Al", "Al", "N", "N", "N", "N", "N", "N", "Al", "Al", "Al", "Al", "Al", "Al", "N", "N", "N", "N", "N", "N", "Al", "Al", "Al", "Al", "Al", "Al", "N", "N", "N", "N", "N", "N", "Rh", "Rh", "Rh", "Rh", "Rh", "Rh", "Rh", "Rh", "Rh", "Rh", "Rh", "Rh", "Rh", "Rh", "Rh", "Rh", "Rh", "Rh", "Rh", "Rh", "Rh", "Rh", "Rh", "Rh", "Rh", "Rh", "Rh", "Rh", "Rh", "Rh", "Rh", "Rh", "Rh", "Rh", "Rh", "Rh", "Rh", "Rh", "Rh", "Rh", "Rh", "Rh", "Rh", "Rh", "Rh", "Rh", "Rh", "Rh", "Rh", "Rh", "Rh", "Rh", "Rh", "Rh", "Rh", "Rh", "Rh", "Rh", "Rh", "Rh"], "positions_angstrom": [[-3.103, 10.072, 5.695], [3.103, 5.099, 5.695], [0.0, 5.099, 5.695], [0.0, 10.072, 5.695], [0.0, 0.127, 5.695], [-3.103, 5.099, 5.695], [-3.103, 6.848, 5.5], [-3.103, 11.821, 5.5], [-0.0, 1.876, 5.5], [0.0, 6.848, 5.5], [0.0, 11.821, 5.5], [3.103, 6.848, 5.5], [-1.551, 7.432, 6.265], [-1.551, 12.405, 6.265], [1.552, 2.459, 6.265], [1.552, 7.432, 6.265], [1.552, 12.405, 6.265], [4.654, 7.432, 6.265], [-1.551, 9.331, 6.333], [4.655, 4.358, 6.333], [1.552, 4.358, 6.333], [1.552, 9.331, 6.333], [-4.654, 9.331, 6.333], [-1.551, 4.358, 6.333], [-1.551, 9.961, 8.169], [4.654, 4.988, 8.169], [1.552, 4.988, 8.169], [1.552, 9.961, 8.169], [-4.654, 9.96, 8.169], [-1.551, 4.988, 8.169], [-1.552, 6.874, 8.143], [-1.552, 11.846, 8.143], [1.551, 1.901, 8.143], [1.551, 6.874, 8.143], [1.551, 11.846, 8.143], [4.654, 6.874, 8.143], [-3.103, 7.455, 9.022], [-3.103, 12.428, 9.022], [0.0, 2.483, 9.022], [-0.0, 7.455, 9.022], [0.0, 12.428, 9.022], [3.103, 7.455, 9.022], [-3.103, 9.353, 9.022], [3.103, 4.38, 9.022], [-0.0, 4.38, 9.022], [-0.0, 9.353, 9.022], [-0.0, 14.326, 9.022], [3.103, 9.353, 9.022], [-3.096, 9.949, 10.843], [3.097, 4.967, 10.84], [-0.002, 4.969, 10.832], [-0.0, 9.952, 10.827], [0.008, 14.916, 10.84], [3.096, 9.952, 10.822], [-3.103, 6.876, 10.819], [-3.1, 11.845, 10.824], [0.005, 1.894, 10.821], [-0.003, 6.865, 10.817], [0.004, 11.849, 10.821], [3.1, 6.864, 10.817], [-1.55, 7.468, 11.693], [-1.548, 12.435, 11.704], [1.552, 2.476, 11.709], [1.547, 7.459, 11.688], [-4.651, 7.474, 11.7], [-1.55, 2.487, 11.684], [-1.541, 9.358, 11.742], [4.658, 4.385, 11.727], [1.539, 4.37, 11.75], [1.548, 9.354, 11.712], [-4.641, 9.368, 11.764], [-1.562, 4.379, 11.712], [-1.514, 9.927, 13.574], [4.666, 4.988, 13.536], [1.528, 4.962, 13.57], [1.533, 9.95, 13.519], [-4.628, 9.93, 13.608], [-1.583, 4.967, 13.514], [-1.555, 6.838, 13.479], [-1.552, 11.81, 13.495], [1.559, 1.879, 13.523], [1.554, 6.83, 13.475], [1.557, 11.833, 13.485], [4.655, 6.87, 13.481], [-3.087, 7.421, 14.382], [3.107, 2.517, 14.368], [-0.004, 2.488, 14.374], [0.002, 7.388, 14.35], [0.0, 12.418, 14.356], [3.093, 7.473, 14.321], [-3.047, 9.315, 14.452], [3.112, 4.393, 14.359], [-0.066, 4.361, 14.4], [0.045, 9.253, 14.375], [-0.008, 14.279, 14.37], [3.068, 9.367, 14.361], [-2.809, 14.875, 16.377], [-3.195, 17.531, 16.72], [0.477, 8.707, 16.446], [0.098, 11.246, 16.617], [-0.282, 13.966, 16.454], [-0.753, 16.571, 16.628], [-0.991, 19.223, 16.415], [2.696, 10.166, 16.315], [2.141, 12.835, 16.667], [1.76, 15.592, 16.648], [-4.823, 13.216, 16.663], [-5.236, 15.93, 16.599], [4.66, 11.909, 16.576], [-2.084, 9.59, 16.421], [-2.331, 12.222, 16.674], [-3.303, 13.444, 18.792], [-3.726, 16.084, 18.776], [-0.003, 7.169, 18.753], [-0.472, 9.787, 18.772], [-0.796, 12.462, 18.786], [-1.276, 15.076, 18.772], [-1.661, 17.781, 18.794], [2.02, 8.832, 18.769], [1.658, 11.426, 18.747], [1.209, 14.121, 18.801], [0.798, 16.759, 18.776], [-5.811, 14.46, 18.784], [4.124, 10.441, 18.719], [3.711, 13.1, 18.775], [-2.908, 10.784, 18.786], [-3.871, 12.006, 20.942], [-4.285, 14.658, 20.942], [-0.561, 5.707, 20.942], [-0.975, 8.36, 20.942], [-1.389, 11.012, 20.942], [-1.802, 13.664, 20.942], [-2.216, 16.316, 20.942], [1.507, 7.365, 20.942], [1.094, 10.017, 20.942], [0.68, 12.669, 20.942], [0.266, 15.321, 20.942], [-0.148, 17.973, 20.942], [3.576, 9.022, 20.942], [3.162, 11.675, 20.942], [2.748, 14.327, 20.942], [-2.768, 14.879, 23.129], [-3.182, 17.531, 23.129], [0.542, 8.58, 23.129], [0.128, 11.233, 23.129], [-0.285, 13.885, 23.129], [-0.699, 16.537, 23.129], [-1.113, 19.189, 23.129], [2.611, 10.238, 23.129], [2.197, 12.89, 23.129], [1.783, 15.542, 23.129], [-4.836, 13.222, 23.129], [-5.25, 15.874, 23.129], [4.679, 11.896, 23.129], [-1.94, 9.575, 23.129], [-2.354, 12.227, 23.129]]}, "structure_relaxed_by_DFT": {"cell_angstrom": [[6.206, 4.973, 0.0], [-6.206, 9.945, 0.0], [0.0, 0.0, 28.629]], "elements": ["Al", "Al", "Al", "Al", "Al", "Al", "N", "N", "N", "N", "N", "N", "Al", "Al", "Al", "Al", "Al", "Al", "N", "N", "N", "N", "N", "N", "Al", "Al", "Al", "Al", "Al", "Al", "N", "N", "N", "N", "N", "N", "Al", "Al", "Al", "Al", "Al", "Al", "N", "N", "N", "N", "N", "N", "Al", "Al", "Al", "Al", "Al", "Al", "N", "N", "N", "N", "N", "N", "Al", "Al", "Al", "Al", "Al", "Al", "N", "N", "N", "N", "N", "N", "Al", "Al", "Al", "Al", "Al", "Al", "N", "N", "N", "N", "N", "N", "Al", "Al", "Al", "Al", "Al", "Al", "N", "N", "N", "N", "N", "N", "Rh", "Rh", "Rh", "Rh", "Rh", "Rh", "Rh", "Rh", "Rh", "Rh", "Rh", "Rh", "Rh", "Rh", "Rh", "Rh", "Rh", "Rh", "Rh", "Rh", "Rh", "Rh", "Rh", "Rh", "Rh", "Rh", "Rh", "Rh", "Rh", "Rh", "Rh", "Rh", "Rh", "Rh", "Rh", "Rh", "Rh", "Rh", "Rh", "Rh", "Rh", "Rh", "Rh", "Rh", "Rh", "Rh", "Rh", "Rh", "Rh", "Rh", "Rh", "Rh", "Rh", "Rh", "Rh", "Rh", "Rh", "Rh", "Rh", "Rh"], "positions_angstrom": [[-3.103, 10.072, 5.695], [3.103, 5.099, 5.695], [0.0, 5.099, 5.695], [0.0, 10.072, 5.695], [0.0, 0.127, 5.695], [-3.103, 5.099, 5.695], [-3.103, 6.848, 5.5], [-3.103, 11.821, 5.5], [0.0, 1.876, 5.5], [0.0, 6.848, 5.5], [0.0, 11.821, 5.5], [3.103, 6.848, 5.5], [-1.551, 7.432, 6.265], [-1.551, 12.405, 6.265], [1.552, 2.459, 6.265], [1.552, 7.432, 6.265], [1.552, 12.405, 6.265], [4.654, 7.432, 6.265], [-1.551, 9.331, 6.333], [4.655, 4.358, 6.333], [1.552, 4.358, 6.333], [1.552, 9.331, 6.333], [-4.654, 9.331, 6.333], [-1.551, 4.358, 6.333], [-1.551, 9.961, 8.169], [4.654, 4.988, 8.169], [1.552, 4.988, 8.169], [1.552, 9.961, 8.169], [-4.654, 9.96, 8.169], [-1.551, 4.988, 8.169], [-1.552, 6.874, 8.143], [-1.552, 11.846, 8.143], [1.551, 1.901, 8.143], [1.551, 6.874, 8.143], [1.551, 11.846, 8.143], [4.654, 6.874, 8.143], [-3.103, 7.455, 9.022], [-3.103, 12.428, 9.022], [0.0, 2.483, 9.022], [0.0, 7.455, 9.022], [0.0, 12.428, 9.022], [3.103, 7.455, 9.022], [-3.103, 9.353, 9.022], [3.103, 4.38, 9.022], [0.0, 4.38, 9.022], [0.0, 9.353, 9.022], [0.0, 14.326, 9.022], [3.103, 9.353, 9.022], [-3.096, 9.948, 10.838], [3.099, 4.966, 10.836], [0.001, 4.968, 10.83], [-0.0, 9.95, 10.826], [0.008, 14.916, 10.835], [3.1, 9.95, 10.823], [-3.101, 6.873, 10.816], [-3.101, 11.843, 10.822], [0.006, 1.892, 10.819], [-0.001, 6.863, 10.815], [0.004, 11.846, 10.816], [3.101, 6.863, 10.816], [-1.549, 7.463, 11.694], [-1.547, 12.43, 11.701], [1.553, 2.474, 11.713], [1.548, 7.456, 11.69], [-4.65, 7.469, 11.698], [-1.548, 2.485, 11.685], [-1.543, 9.354, 11.734], [4.659, 4.381, 11.718], [1.543, 4.369, 11.74], [1.549, 9.351, 11.706], [-4.642, 9.364, 11.749], [-1.556, 4.378, 11.71], [-1.524, 9.92, 13.565], [4.669, 4.983, 13.527], [1.535, 4.964, 13.558], [1.536, 9.946, 13.514], [-4.626, 9.921, 13.589], [-1.569, 4.966, 13.517], [-1.549, 6.837, 13.469], [-1.551, 11.803, 13.476], [1.56, 1.873, 13.513], [1.554, 6.834, 13.467], [1.558, 11.827, 13.466], [4.659, 6.867, 13.466], [-3.088, 7.401, 14.385], [3.116, 2.508, 14.366], [-0.004, 2.474, 14.384], [0.003, 7.392, 14.357], [0.003, 12.401, 14.354], [3.099, 7.47, 14.325], [-3.056, 9.301, 14.45], [3.114, 4.388, 14.35], [-0.045, 4.352, 14.406], [0.04, 9.258, 14.368], [-0.005, 14.265, 14.355], [3.076, 9.369, 14.349], [-2.807, 14.89, 16.37], [-3.201, 17.527, 16.708], [0.479, 8.711, 16.456], [0.094, 11.261, 16.612], [-0.289, 13.966, 16.446], [-0.734, 16.57, 16.646], [-1.018, 19.222, 16.422], [2.693, 10.168, 16.317], [2.147, 12.86, 16.646], [1.769, 15.594, 16.627], [-4.835, 13.233, 16.636], [-5.252, 15.926, 16.58], [4.665, 11.906, 16.598], [-2.051, 9.602, 16.44], [-2.35, 12.236, 16.675], [-3.322, 13.458, 18.772], [-3.733, 16.089, 18.762], [-0.011, 7.167, 18.731], [-0.474, 9.794, 18.74], [-0.808, 12.47, 18.759], [-1.279, 15.084, 18.734], [-1.669, 17.79, 18.774], [2.021, 8.834, 18.743], [1.654, 11.438, 18.731], [1.218, 14.124, 18.778], [0.801, 16.768, 18.77], [-5.809, 14.461, 18.776], [4.12, 10.449, 18.717], [3.7, 13.114, 18.761], [-2.913, 10.795, 18.774], [-3.871, 12.011, 20.914], [-4.285, 14.663, 20.914], [-0.562, 5.712, 20.914], [-0.975, 8.364, 20.914], [-1.389, 11.017, 20.914], [-1.803, 13.669, 20.914], [-2.216, 16.321, 20.914], [1.507, 7.37, 20.914], [1.093, 10.022, 20.914], [0.68, 12.674, 20.914], [0.266, 15.326, 20.914], [-0.148, 17.978, 20.914], [3.576, 9.028, 20.914], [3.162, 11.68, 20.914], [2.748, 14.332, 20.914], [-2.768, 14.884, 23.102], [-3.182, 17.536, 23.102], [0.542, 8.586, 23.102], [0.128, 11.238, 23.102], [-0.286, 13.89, 23.102], [-0.7, 16.542, 23.102], [-1.113, 19.194, 23.102], [2.61, 10.243, 23.102], [2.197, 12.895, 23.102], [1.783, 15.547, 23.102], [-4.837, 13.227, 23.102], [-5.25, 15.879, 23.102], [4.679, 11.901, 23.102], [-1.941, 9.58, 23.102], [-2.354, 12.232, 23.102]]}, "run_times": ["search of a film's placings with PET-MAD (156 atoms): 78 s on 16 vCPUs (Intel Xeon).", "r²SCAN+rVV10 relaxation of a slab, 5 runs (60 to 156 atoms): 32 to 236 s each on 16 vCPUs (AMD EPYC, Intel Xeon).", "r²SCAN+rVV10 levels of a slab (156 atoms): 77 s on 16 vCPUs (AMD EPYC)."]}